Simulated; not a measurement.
{"material": "amorphous Si₄₇Na₂₈B₂₅ oxide", "nominal_atomic_percent": {"B": 10.18, "Na": 11.41, "O": 59.27, "Si": 19.14}, "how_its_cells_were_made": "The learned potential PET-MAD-S 1.6 cooled 6 melts of about 102 atoms (starting temperature 4000 to 4400 K) at 110 to 120 K/ps, with its pressure corrected to DFT's, to 45% of their starting temperature, and then to 300 K in a few ps. VASP, in r²SCAN+rVV10 without spin, then relaxed each glass's atoms and volume at 0 K. Springs kept the hot anions from pairing. So fast a quench leaves more disorder than a real glass has, and the composition may really crystallise or unmix.", "cell": "Number 2 of 6. One cell's values scatter about the glass's.", "atoms_in_the_cell": {"B": 11, "Na": 11, "O": 60, "Si": 19}, "structure": {"method": "A learned potential's quench, last relaxed in r²SCAN+rVV10 by our DFT code.", "cubic_cell_side_angstrom": 11.311, "positions_angstrom": {"B": [[2.72, 6.03, 6.13], [4.99, 9.6, 6.1], [4.42, 4.5, 5.22], [8.21, 6.78, 2.49], [8.69, 4.51, 3.21], [2.7, 10.17, 7.13], [9.06, 3.38, 7.05], [0.55, 0.09, 7.63], [1.19, 4.35, 10.67], [1.18, 10.21, 1.03], [7.72, 5.48, 7.09]], "Na": [[7.09, 8.12, 5.03], [10.14, 11.16, 1.14], [1.47, 3.53, 2.62], [10.25, 5.93, 5.49], [7.89, 8.22, 7.62], [1.37, 1.44, 11.2], [0.83, 3.8, 8.04], [7.79, 11.09, 6.78], [2.28, 9.24, 10.16], [0.04, 3.1, 4.89], [5.45, 9.67, 8.92]], "O": [[8.1, 6.26, 6.1], [7.65, 2.81, 10.83], [1.53, 4.73, 0.69], [0.72, 5.28, 4.15], [7.59, 10.13, 8.81], [1.46, 7.28, 0.13], [0.43, 10.11, 2.23], [3.95, 10.38, 6.69], [5.18, 5.43, 4.53], [2.66, 6.86, 5.05], [6.97, 6.79, 3.1], [2.31, 8.88, 7.46], [0.08, 10.08, 4.82], [0.66, 10.61, 11.2], [11.26, 8.0, 6.49], [10.03, 2.97, 9.58], [4.41, 3.43, 0.15], [2.55, 6.36, 2.48], [5.94, 9.05, 6.81], [9.73, 3.85, 0.72], [7.39, 4.25, 3.5], [5.03, 9.57, 4.71], [10.19, 7.34, 10.93], [1.89, 6.28, 7.23], [8.94, 1.96, 7.46], [7.61, 7.45, 10.4], [7.04, 6.11, 8.2], [4.43, 9.87, 10.77], [3.54, 4.94, 6.19], [6.04, 1.86, 1.46], [3.72, 2.67, 2.55], [7.91, 4.11, 7.25], [6.04, 5.32, 10.57], [2.55, 9.96, 3.91], [5.51, 5.04, 1.87], [0.8, 7.93, 3.58], [10.23, 3.85, 6.64], [11.3, 1.94, 1.8], [9.61, 3.49, 3.25], [0.41, 5.34, 9.98], [7.24, 0.24, 11.11], [8.51, 7.75, 1.6], [10.91, 10.48, 7.32], [9.44, 0.46, 9.72], [0.64, 7.76, 9.03], [0.15, 1.28, 8.21], [8.91, 9.62, 11.12], [1.57, 3.26, 10.08], [1.89, 11.24, 7.43], [8.62, 5.12, 10.03], [3.76, 6.03, 0.17], [8.67, 1.6, 1.6], [8.99, 9.33, 5.88], [3.7, 0.87, 0.63], [2.03, 2.34, 4.52], [2.5, 9.85, 1.17], [9.1, 5.77, 2.79], [4.55, 3.18, 4.96], [4.2, 0.7, 4.21], [4.71, 10.33, 2.24]], "Si": [[6.2, 5.34, 3.28], [7.28, 5.97, 9.78], [4.08, 10.47, 3.73], [2.33, 6.13, 0.91], [9.01, 3.68, 10.6], [7.37, 1.62, 0.6], [8.24, 10.73, 10.09], [10.54, 9.47, 6.07], [1.18, 7.73, 7.5], [4.46, 2.19, 1.2], [9.92, 2.67, 1.85], [0.3, 6.9, 10.36], [9.93, 1.61, 8.7], [1.02, 9.53, 3.62], [4.94, 4.94, 0.35], [3.53, 2.17, 4.14], [8.8, 8.03, 0.03], [3.94, 10.52, 0.79], [1.61, 6.54, 3.82]]}}, "density": {"method": "The volume that VASP's r²SCAN+rVV10 gave after the learned potential's quench.", "known_error": "It was 4% from the measured density (root mean square) in 45 oxide glasses and dense films.", "g_per_cm3": 2.14}, "thermal_conductivity": {"method": "Calculated by the harmonic theory of Allen and Feldman, in r²SCAN+rVV10 without spin, by our plane-wave PAW DFT code. That relaxed the cell's atoms again at its volume, to 0.003 eV/Å, and found its force constants by perturbation theory, at 500 eV and Γ. They were interpolated to 4×4×4 wavevectors, with the long-ranged forces of the Born charges. A mode's diffusivity sums its couplings to the others by the heat flux, and we gave that sum's delta function a Gaussian's standard deviation of 1.4 meV, which is four spacings of the lower half of the modes. The modes have Bose–Einstein statistics, and the structure is frozen at every temperature. Anharmonicity, the long free paths of sound waves, any electrons' heat and a film's interfaces are left out.", "known_error": "It usually reads low, and it failed its check on films. For about 55 bulk oxide glasses at room temperature, it gave a median 0.8 of the measured value, and 0.65 to 1.1 for eight in ten. About a quarter of those were measured as diffusivities, which we multiplied by our own heat capacities. For 19 oxide and nitride films the median was 0.8 too, but that range was 0.5 to 1.6, and it predicted the changes between one laboratory's films no better than assuming none. In–Zn and In–Ga–Zn oxides read 0.45 to 0.75, and no oxide of Hf or Zr could be checked. Other temperatures are nearly unchecked, and the cold values can be much lower still, as Si₃N₄'s was at 100 K.", "cautions": ["Some of these results are doubtful; see the notes after them."], "at_300_k_w_per_m_k": 0.631, "along_x_y_and_z_at_300_k_w_per_m_k": [0.631, 0.667, 0.595], "by_temperature_w_per_m_k": {"100 K": 0.352, "150 K": 0.463, "200 K": 0.537, "250 K": 0.591, "300 K": 0.631, "400 K": 0.687, "500 K": 0.724, "600 K": 0.749}, "notes_on_the_results": {"cautions": ["In this cell, some interpolated modes away from Γ are imaginary, and are left out."]}}, "dielectric_response": {"method": "Perturbation theory in r²SCAN+rVV10 by our DFT code, on a shifted 2×2×2 mesh, with the ions' part from the harmonic modes at Γ. One soft mode can dominate that part in a cell.", "known_error": "These weren't themselves checked against measurements. In 356 oxide cells both constants were a median 2% above those of a method in VASP, whose static constant erred by about 25% against measured oxides. That one was 1.6 to 1.8 times too high for five of nine films with much La or Zr, and only 0.4 to 0.6 of the four highest measured constants, those of Nb₂O₅, SrTa₂O₆, LaLuO₃ and a bismuth borate.", "electronic_dielectric_constant": 2.12, "static_dielectric_constant": 4.75, "mean_born_charges_e": {"B": 2.05, "Na": 1.05, "O": -1.54, "Si": 3.07}}, "run_times": ["r²SCAN+rVV10 relaxation, perturbation theory with a field and Allen–Feldman sums in our DFT code (101 atoms): 456 s on 16 vCPUs (AMD EPYC)."]}